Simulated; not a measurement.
{"formula": "Rb4Ce3NpS8", "space_group": "R-3m", "property": "effective masses", "method": {"name": "r²SCAN+rVV10 without spin–orbit coupling or phonons, as the bare bands' conductivity masses, averaged over each edge's carriers at 300 K", "program": "The DFT code and BoltzTraP2 26.3.1"}, "notes": ["A carrier's mass is the harmonic mean over directions.", "The distance to the next band is the least at one k-point, among the states within 0.1 eV of the edge.", "A density-of-states mass is that of one band with both spins which would hold as many carriers.", "Spin–orbit coupling splits a degenerate valence top, and can make the holes' density-of-states mass lighter.", "The moments are held in their order, which a real crystal may have lost at 300 K. Another order, even of nearly the same energy, can halve or double a heavy mass.", "Values are capped at 50 mₑ. A heavier mass is only rough, and the interpolation's noise can make it far too light.", "The calculated cell is nearly 4 copies of a smaller one. That folds the bands, so the next band can be the same one, brought from another wavevector.", "In reality an actinide's 5f bands are much changed by spin–orbit coupling and by correlation, which are left out, so the figures for any edge that is made of them are only a rough guide.", "The remaining notes are on the crystal's structure and ground state.", "r²SCAN leaves the 4f electron of trivalent Ce at the Fermi level, which can make an insulator a metal. A partly filled 4f shell has several states in r²SCAN, and a calculation can end in one that is up to 0.1 eV per atom above the lowest.", "A partly filled 5f shell has several states in r²SCAN, and a calculation can end in one that is up to 0.1 eV per atom above the lowest, with another gap and another ranking of the magnetic orders.", "The ground state's moments on neptunium are the spins alone, without the orbital moments that spin–orbit coupling brings. The real moments on neptunium, and their order, may be quite different, or they may vanish.", "r²SCAN puts the filled 5f levels of neptunium too high and the empty ones too low, so the real gap may be much wider than r²SCAN's.", "r²SCAN+rVV10 can choose the wrong magnetic order, or give one to a crystal that really has none."], "caution": "Some of these results are doubtful; see the notes after them.", "structure": {"cell": {"a": 8.454, "c": 22.779}, "sites": [["Rb", "3a", 0, 0, 0], ["Rb", "9e", 0.5, 0, 0], ["Ce", "9d", 0.5, 0, 0.5], ["Np", "3b", 0, 0, 0.5], ["S", "6c", 0, 0, 0.2333], ["S", "18h", 0.165, 0.835, 0.5659]], "relaxed_in": "r²SCAN+rVV10", "starting_structure": "a calculated one from the Alexandria database"}, "values": {"electron_mass_mₑ": 0.87, "electron_masses_by_direction_mₑ": {"in the ab plane": 0.86, "along c": 0.88}, "electron_density_of_states_mass_mₑ": 0.55, "effective_density_of_conduction_states_at_300_K_per_cm3": 1e+19, "distance_to_the_next_conduction_band_of_its_spin_eV": 0.02, "distance_to_the_conduction_bottom_of_the_other_spin_eV": 0.26, "hole_mass_mₑ": "over 50", "hole_masses_by_direction_mₑ": {"in the ab plane": "over 50", "along c": "over 50"}, "hole_density_of_states_mass_mₑ": 22, "effective_density_of_valence_states_at_300_K_per_cm3": 2.6e+21, "distance_to_the_next_valence_band_of_its_spin_eV": 0.0, "distance_to_the_valence_top_of_the_other_spin_eV": 2.15}, "ground_state": {"method": "r²SCAN+rVV10", "program": "dft", "energy_above_hull_meV_per_atom": 0, "magnetic_order": "ferromagnetic", "kind_of_order_is_decided_in_this_method": false}, "notes_on_the_results": {"notes": ["Holes: 100 mₑ in the ab plane and 2500 along c, with a harmonic mean of 150. Their density-of-states mass, that of one band with both spins which would hold as many carriers as all their valleys do, is 22.0 mₑ. Two bands of one spin meet at the edge, to within 5 meV. The other spin's edge lies about 2.15 eV lower.", "The gap of these bands, 0.68 eV, is well under HSE06's, 2.00, so their edges may be other states than the real ones, or have other shapes.", "The conduction band may be cerium's 4f, which r²SCAN misplaces.", "The interpolation failed our checks on a uniform k-mesh of 125 points, so these masses are from one of 343, with any finer points near the band edges.", "The remaining notes are on the crystal's structure and ground state.", "The magnetic order is undecided, since the lowest states are too close to rank with confidence.", "The gap depends on the order: in r²SCAN+rVV10 and on the same k-points, another state, with opposed spins and no net moment, has a gap that is 0.07 eV wider."], "on_the_method": {"known_error": "We have no test on magnets or on bands as narrow as its holes', whose masses depend strongly on the functional, and whose real carriers often hop as small polarons."}}, "run_times": {"this_property": ["r²SCAN+rVV10 single point with band energies, 11 runs (16 atoms, 256 k-points, spin-polarised): from 2.3 min (bands at 1 k-point) to 5.0 min (bands at 320 k-points) on 16 vCPUs (Intel Xeon), summing to 35 min.", "BoltzTraP2, band interpolation and Boltzmann transport, 2 runs (16 atoms, 17 bands): 6 s (302 irreducible k-points) and 10 s (105 irreducible k-points) on 4 vCPUs (Intel Xeon).", "Together these used 9.4 vCPU-hours."]}}